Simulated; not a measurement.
{"formula": "Ta4NbB6", "space_group": "Cmmm", "property": "electric field gradients and quadrupole couplings", "method": {"name": "r²SCAN", "program": "dft", "known_error": "In our tests on 74 crystals, 83 quadrupole couplings of various elements lay typically 10% from the measured ones, and within 25% four times in five, though small ones can be far off."}, "notes": ["The gradients are for atoms at rest. Vzz is the tensor's principal value of largest size. A coupling is the size of eQVzz/h, for the isotope's tabulated quadrupole moment Q (Stone, IAEA, INDC(NDS)-0833, 2021). A site's number counts its element's sites in the structure's order.", "Spin–orbit coupling is left out, which can move the gradients at and beside Ta. In our tests it moved some heavy elements' by next to nothing, and Bi's in Bi₂Se₃ by over half."], "caution": "Some of these results are doubtful; see the notes after them.", "values": {"sites": {"Ta1": {"Vzz_1e21_V_per_m2": 4.68, "asymmetry": 0.4, "isotope": "181Ta", "quadrupole_coupling_size_MHz": 359, "highest_NQR_line_MHz": 75.7}, "Ta2": {"Vzz_1e21_V_per_m2": 5.94, "asymmetry": 0.11, "isotope": "181Ta", "quadrupole_coupling_size_MHz": 455, "highest_NQR_line_MHz": 97.4}, "Nb": {"Vzz_1e21_V_per_m2": 4.96, "asymmetry": 0.92, "isotope": "93Nb", "quadrupole_coupling_size_MHz": 38.4, "highest_NQR_line_MHz": 5.94}, "B1": {"Vzz_1e21_V_per_m2": -0.37, "asymmetry": 0.48, "Vzz_axis": "along c", "isotope": "11B", "quadrupole_coupling_size_MHz": 0.366, "highest_NQR_line_MHz": 0.19}, "B2": {"Vzz_1e21_V_per_m2": -0.28, "asymmetry": 0.21, "Vzz_axis": "along c", "isotope": "11B", "quadrupole_coupling_size_MHz": 0.272, "highest_NQR_line_MHz": 0.137}, "B3": {"Vzz_1e21_V_per_m2": 0.34, "asymmetry": 0.05, "Vzz_axis": "along a", "isotope": "11B", "quadrupole_coupling_size_MHz": 0.337, "highest_NQR_line_MHz": 0.168}}}, "structure": {"cell": {"a": 3.144, "b": 22.674, "c": 3.294}, "sites": [["Ta", "4i", 0, 0.3855, 0], ["Ta", "4j", 0, 0.1944, 0.5], ["Nb", "2a", 0, 0, 0], ["B", "4i", 0, 0.2734, 0], ["B", "4j", 0, 0.0828, 0.5], ["B", "4j", 0, 0.4602, 0.5]], "relaxed_in": "r²SCAN", "starting_structure": "a calculated one, made by putting other elements into a structure from the Materials Project or the Crystallography Open Database and relaxing it with the learned potential PET-OMat"}, "ground_state": {"method": "r²SCAN", "program": "dft", "energy_above_hull_meV_per_atom": 0, "magnetic_order": "none"}, "notes_on_the_results": {"notes": ["By Löwdin's projections, B1's p orbital along the axis of Vzz holds 0.95 electrons, and the two across it 0.86 each on average; B2's p orbital along the axis of Vzz holds 0.93 electrons, and the two across it 0.86 each on average; B3's p orbital along the axis of Vzz holds 0.82 electrons, and the two across it 0.89 each on average. These counts move charge from anions to cations, so they compare only between sites with like neighbours, and to about 0.03 electron. In our tests an imbalance of under 0.2 electron followed the gradient poorly.", "At Ta1, Ta2 and Nb, a coarser mesh of k-points may change the gradient by up to a quarter, or by 0.04 × 10²¹ V/m² where it is small.", "Where the asymmetry is near 1, Vzz's sign and axis say little."]}, "run_times": {"this_property": ["r²SCAN single point with electric field gradients, 2 runs (11 atoms): 9 s (960 k-points) and 18 s (1,600 k-points) on 16 vCPUs (AMD EPYC).", "r²SCAN single point (11 atoms, 960 k-points): 11 s on 16 vCPUs (AMD EPYC).", "Together these used 10 vCPU-minutes."]}}